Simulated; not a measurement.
{"formula": "BaLaPt2", "space_group": "P4/mmm", "property": "orbital make-up of the electronic states", "method": {"name": "r²SCAN, with Löwdin's projections of the states", "program": "our DFT code", "known_error": "In our tests on 61 crystals, our DFT code and VASP agreed within 0.05 eV on a centre and 1 point on a share nine times in ten, but another choice of orbitals often changes a share by 10 to 60% of itself, and typically moves a centre by 0.1 eV, or by 0.3 for an early metal's d and 0.7 for a metal's p."}, "notes": ["Our DFT code projects the states on free atoms' orbitals, made orthogonal by Löwdin's method, and our own script averages over energy, so counts and shares are approximate.", "A shell's centre is the mean energy of the middle 80% of its filled states, over all its element's atoms, and its marks are the means around their 10% and 90% points. Its count includes its share of the bonds, so a formally empty shell has one too.", "Energies are from the Fermi level, and states are counted down to −12 eV, or −17 for Ba 5p and La 5d. A shell may have gaps between its marks, so its centre is a mean and needn't be a level. Weight in a distant band can pull a mark far out, and the centre too.", "Densities of states are of both spins, and are converged to about 5%, except beside narrow peaks and in dips. Those at the Fermi level are averaged over about 0.1 eV, so beside a steep edge they take in its tail.", "The rest of the states lies in shells that aren't named, such as most elements' outer s, or in no orbital, as between the atoms. Most metals' empty p shells aren't projected on, so their neighbours' counts and shares take in part of that weight.", "The empty d shell of Ba is projected on for the shares, and not for the counts.", "The d shells of Ba and La are wide enough to take in part of the neighbours' states, so their weight in the filled states and at the Fermi level can be too high.", "The f shell of La is empty in the free atom, so its count is mixed in from other states, and its weight in the filled states and at the Fermi level depends much on the projection.", "These states are calculated without spin–orbit coupling, which would split Ba 5p and Pt 5d."], "structure": {"cell": {"a": 3.728, "c": 7.573}, "sites": [["Ba", "1a", 0, 0, 0], ["La", "1b", 0, 0, 0.5], ["Pt", "2h", 0.5, 0.5, 0.292]], "relaxed_in": "r²SCAN", "starting_structure": "a calculated one from the Alexandria database"}, "values": {"filled_shells": {"Ba 5p": {"electrons_per_atom": 5.9, "centre_eV": -14.03, "lower_mark_eV": -14.5, "upper_mark_eV": -13.5}, "La 5d": {"electrons_per_atom": 2.2, "centre_eV": -3.21, "lower_mark_eV": -4.6, "upper_mark_eV": -0.4}, "La 4f": {"electrons_per_atom": 0.2, "centre_eV": -2.77, "lower_mark_eV": -3.8, "upper_mark_eV": -1.1}, "Pt 5d": {"electrons_per_atom": 9.2, "centre_eV": -2.99, "lower_mark_eV": -3.9, "upper_mark_eV": -2.1}}, "states_at_the_fermi_level_per_eV_per_atom": 0.51, "mean_states_per_eV_per_atom_in_ranges_from_the_fermi_level": {"−1.5 to 0 eV": 0.19, "−0.3 to 0 eV": 0.42, "0 to 0.3 eV": 0.53, "0 to 1.5 eV": 0.71}, "shares_at_the_fermi_level_percent": {"La 5d": 34, "Ba 5d": 26, "Pt 5d": 12, "La 4f": 3, "the rest": 24}, "states_at_the_fermi_level_per_eV_per_atom_of_its_element": {"Ba 5d": 0.53, "La 5d": 0.7, "La 4f": 0.059, "Pt 5d": 0.13}}, "ground_state": {"method": "r²SCAN", "program": "our DFT code", "energy_above_hull_meV_per_atom": 49, "magnetic_order": "none"}, "notes_on_the_results": {"notes": ["Within 1.5 eV of the Fermi level the density of states, per eV and atom and averaged over about 0.1 eV, is highest (0.99) at the upper end of that range. Within 1.5 eV of the Fermi level it is lowest (0.024) at −1.25 eV."]}, "run_times": {"this_property": ["Our DFT code, r²SCAN single point with density of states, 2 runs (4 atoms, 500 k-points, 2,916-point k-mesh for the density of states): 23 to 29 s each on 4 vCPUs (AMD EPYC).", "Of these, the runs added for the analysis of the shells (methods run: r²SCAN) used 92 vCPU-seconds.", "Of these, the runs added for the analysis of the Fermi level (methods run: r²SCAN) used 1.9 vCPU-minutes.", "A calculation may also rest on runs that weren't added for it."]}}